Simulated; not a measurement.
{"formula": "Mg5ZrPd6", "space_group": "Immm", "property": "Bader charges", "method": {"name": "r²SCAN, with Bader's analysis of the density", "program": "our DFT code", "known_error": "In our tests on over 100 crystals, our DFT code's and VASP's mean charges of an element differed by 0.01 e in the median, and by about 0.3 e at most, in perchlorates, where our DFT code's match a calculation with all the electrons."}, "notes": ["A Bader charge is not an oxidation state: in a salt it's usually smaller, and in an alloy it also counts how the atoms share the space.", "Our own script averages the atoms' charges, and gives any maximum of the density on a bond between two like atoms of a non-metal or metalloid to those atoms.", "Electrons between the atoms, as in an electride, count as an atom's unless the density has a maximum there."], "structure": {"cell": {"a": 4.577, "b": 6.321, "c": 13.556}, "sites": [["Mg", "2a", 0, 0, 0], ["Mg", "4i", 0, 0, 0.3313], ["Mg", "4j", 0.5, 0, 0.1669], ["Zr", "2d", 0.5, 0, 0.5], ["Pd", "4h", 0, 0.2521, 0.5], ["Pd", "8l", 0, 0.2513, 0.1657]], "relaxed_in": "r²SCAN", "starting_structure": "a calculated one from the Alexandria database"}, "values": {"mean_charges_e": {"Mg": 1.58, "Zr": 1.66, "Pd": -1.59}, "mean_basin_volumes_Å3": {"Mg": 5.6, "Zr": 13.4, "Pd": 25.8}}, "ground_state": {"method": "r²SCAN", "program": "our DFT code", "energy_above_hull_meV_per_atom": 2, "magnetic_order": "none"}, "run_times": {"this_property": ["Our DFT code, r²SCAN single point with Bader charges (12 atoms, 480 k-points): 12 s on 16 vCPUs (AMD EPYC)."]}}